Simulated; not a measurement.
{"formula": "YCo3Zn2", "space_group": "P6/mmm", "property": "magnetic moments under pressure", "method": {"name": "r²SCAN, from cells of slightly less and more volume with the shape and atoms relaxed, at 0 K", "program": "dft", "known_error": "In our tests of r²SCAN on three strongly magnetic metals, the net moment's fall with pressure was within 12% of the measured one in two of them, but three times too small in YFe₂, and in 29 crystals whose d ln m/d ln V was 1 or more, another meta-GGA found no magnetic order in half, and typically differed by a factor of two in the rest."}, "notes": ["The remaining notes are on the crystal's structure and ground state.", "r²SCAN puts the magnetic metals Cr, Fe and Co too low in energy beside many of their compounds, so one that has been made can seem unstable, most of all where that element is among its competing phases.", "r²SCAN can give a metal moments that are too large, or that the real one lacks, and can choose the wrong order."], "values": {"log_moment_slope_with_log_volume": 0.67, "hydrostatic_bulk_modulus_GPa": 126}, "structure": {"cell": {"a": 5.001, "c": 4.074}, "sites": [["Y", "1a", 0, 0, 0], ["Co", "3g", 0.5, 0, 0.5], ["Zn", "2c", "1/3", "2/3", 0]], "relaxed_in": "r²SCAN", "starting_structure": "a guess, made by putting other elements into a known structure and scaling its cell"}, "ground_state": {"method": "r²SCAN", "program": "dft", "energy_above_hull_meV_per_atom": 56, "magnetic_order": "ferromagnetic"}, "notes_on_the_results": {"notes": ["With 2% less and more volume (steps of 0.02 in ln V), and the shape and atoms relaxed, in the same magnetic order, the pressure changes by +2.64 and −2.41 GPa, which is a bulk modulus of 126 GPa. Each 1% of volume changes a by 0.34% and c by 0.32%.", "The integral of the spin density's size, which is 1.01 μB per atom, changes by −1.36% when squeezed and by +1.33% when stretched, so d ln m/d ln V is 0.67. The net moment changes by −0.029 and +0.028 μB per formula unit."]}, "run_times": {"this_property": ["r²SCAN relaxation in a fixed cell, 5 runs (6 atoms, 1,200 k-points, spin-polarised, 1 step): 10 to 11 s each on 16 vCPUs (AMD EPYC), summing to 51 s."]}}